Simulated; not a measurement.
{"formula": "Ba5SrPd", "space_group": "Immm", "property": "Bader charges", "method": {"name": "r²SCAN, with Bader's analysis of the density", "program": "our DFT code", "known_error": "In our tests on over 100 crystals, our DFT code's and VASP's mean charges of an element differed by 0.01 e in the median, and by about 0.3 e at most, in perchlorates, where our DFT code's match a calculation with all the electrons."}, "notes": ["Sites are numbered by element in the order of the structure's list, and are given only where an element's atoms differ by 0.05 e or more.", "A Bader charge is not an oxidation state: in a salt it's usually smaller, and in an alloy it also counts how the atoms share the space.", "Our own script averages the atoms' charges, and gives any maximum of the density on a bond between two like atoms of a non-metal or metalloid to those atoms.", "Electrons between the atoms, as in an electride, count as an atom's unless the density has a maximum there.", "The remaining notes are on the crystal's structure and ground state.", "r²SCAN can give a metal moments that are too large, or that the real one lacks, and can choose the wrong order."], "values": {"mean_charges_e": {"Ba": 0.49, "Sr": -0.63, "Pd": -1.84}, "charges_of_unlike_sites_e": {"Ba1": 0.82, "Ba2": 0.41}, "mean_basin_volumes_Å3": {"Ba": 54.4, "Sr": 81.3, "Pd": 46.7}}, "structure": {"cell": {"a": 6.773, "b": 8.814, "c": 13.403}, "sites": [["Ba", "2a", 0, 0, 0], ["Ba", "8l", 0, 0.2514, 0.3396], ["Sr", "2d", 0.5, 0, 0.5], ["Pd", "2b", 0, 0.5, 0.5]], "relaxed_in": "r²SCAN", "starting_structure": "a calculated one from the Alexandria database"}, "ground_state": {"method": "r²SCAN", "program": "our DFT code", "energy_above_hull_meV_per_atom": null, "magnetic_order": "ferrimagnetic"}, "notes_on_the_results": {"notes": ["The remaining notes are on the crystal's structure and ground state.", "The crystal's relaxation began in space group C2/c with 14 atoms in the primitive cell, and ended within 0.03 Å of the higher symmetry of space group Immm."]}, "run_times": {"this_property": ["Our DFT code, r²SCAN single point with Bader charges (14 atoms, 120 k-points, spin-polarised): 1.8 min on 16 vCPUs (Intel Xeon)."]}}